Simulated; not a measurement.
{"molecule": "Rh(hfac)(C2H4)2", "what": "The cross section and rate for the ionisation of bis(ethylene)(hexafluoroacetylacetonato)rhodium by electrons, with its polarisability, in the gas", "formula": "C9H9F6O2Rh", "ligands": {"hfac": "hexafluoroacetylacetonato", "C2H4": "ethylene"}, "about": "Each species is calculated as one molecule in vacuum, in its lowest form found. Molecules are chosen to fill series, and some have never been made.", "series": ["The ions of Rh(C2H4)2X, in the gas", "The ions of Rh(hfac)(C2H4)ₙ, in the gas"], "method": {"structure": "The lowest form found of the neutral, a singlet, from starts that the learned potential OrbMol-v2 proposed. It was relaxed in ωB97X-D3(BJ), in PySCF.", "cross_section": "The binary-encounter-Bethe (BEB) model of Kim and Rudd (Phys. Rev. A 50, 3954), a formula with no fitted constant, on the binding and kinetic energies of Hartree–Fock orbitals from PySCF 2.15.1. Those are in def2-TZVP. The level with the largest share (98%) of the orbital that ωB97X-D3(BJ)'s ion lacks is moved to ωB97M-V's vertical ionisation energy, as is any that lies above that, and the others keep Hartree–Fock's energies, which are often too deep. The rates depend strongly on those levels, so they're rougher than the peak. It's the total over all the ions that a collision gives, but leaves out excitation followed by autoionisation. Orbitals of like energies are listed together. Atoms beyond Ne have that basis uncontracted, and SBKJC core potentials, after Huo and Kim (Chem. Phys. Lett. 319, 576). Ionisation from those cores is left out.", "on_G₀W₀'s_levels": "The same sum, on ωB97X-D3(BJ)'s orbitals in that basis, with their binding energies from PySCF's G₀W₀ (density-fitted, by analytic continuation), and with no level moved. Each estimates a band of the photoelectron spectrum, without spin–orbit coupling, though beyond about 20 eV a real band often breaks up into satellites. Levels that DFT puts deeper than 40 eV only keep DFT's energies, and are marked so. A level's make-up is Löwdin's, in the free atoms' orbitals.", "dipole_and_polarisability": "ωB97M-V without its VV10 term, in PySCF, with all electrons in x2c-TZVPPall and diffuse functions. The polarisability is the electronic part alone, from the dipole in small static fields."}, "checks_against_measurements": ["On 1 measured peak cross section of a transition metal's compound, BEB on Hartree–Fock's levels is off by 0.30 Å² (2.0%), but that is too few to judge. BEB on G₀W₀'s levels is off by 9.7%.", "The rates, and the cross sections away from the peak, aren't checked.", "On 23 measured first photoelectron bands of transition metals' compounds (mostly closed shells), G₀W₀ is off by a mean of 0.25 eV (2.6%) and at most 0.7 eV, which passes the limit of 5% that was set beforehand. Their deeper levels aren't checked.", "On 16 measured polarisabilities (of hydrides, halides, three metallocenes and OsO4), ωB97M-V is off by a mean of 0.31 Å³ (3.6%), which passes the limit of 6% that was set beforehand, as do its trends. It had no case like this one, so this counts as unchecked."], "vertical_ionisation_energy_eV": {"ωB97M-V": 8.1, "PBE0-D3(BJ)": 8.0, "r²SCAN-D4": 7.97, "B2GP-PLYP-D3(BJ)": 8.34}, "Hartree–Fock_orbitals_[binding_eV,kinetic_eV,electrons]": [[9.9, 48.9, 2], [10.3, 72.1, 2, "moved to the ionisation energy"], [10.8, 66.1, 2], [11.0, 55.6, 2], [11.3, 39.7, 2], [11.6, 61.8, 2], [12.1, 47.1, 2], [13.3, 63.1, 2], [13.9, 32.1, 2], [14.4, 61.2, 2], [14.7, 27.8, 2], [15.7, 53.1, 2], [16.4, 34.5, 2], [16.5, 50.8, 4], [16.8, 37.2, 2], [16.9, 53.0, 2], [17.3, 46.8, 2], [18.0, 94.5, 4], [18.2, 58.2, 2], [18.4, 89.3, 6], [18.5, 72.2, 2], [18.6, 50.5, 2], [19.1, 70.3, 2], [19.6, 83.1, 6], [19.9, 72.3, 2], [20.9, 57.7, 2], [21.2, 66.4, 2], [22.1, 34.9, 2], [22.5, 33.1, 2], [22.7, 74.9, 8], [23.7, 60.4, 2], [24.8, 67.8, 2], [27.0, 69.2, 2], [28.2, 64.4, 2], [28.6, 39.6, 4], [30.0, 49.7, 2], [38.7, 71.0, 4], [44.8, 105.1, 8], [47.3, 91.1, 4], [64.2, 64.8, 6], [101.7, 43.2, 2], [307.2, 435.9, 14], [313.6, 436.5, 4], [560.3, 794.4, 4], [717.0, 1013.4, 12]], "BEB_cross_section_Å²": {"10 eV": 0.245, "12 eV": 0.935, "15 eV": 2.8, "20 eV": 7.09, "30 eV": 16.1, "50 eV": 25.6, "70 eV": 29.0, "100 eV": 30.0, "200 eV": 26.1, "500 eV": 16.5, "1000 eV": 10.3}, "its_peak": {"eV": 96, "Å²": 30.0}, "BEB_rate_coefficient_for_Maxwellian_electrons_m³_per_s": {"kT = 2 eV": {"value": 5.5e-16, "with_the_methods'_highest_and_lowest_ionisation_energies": [5.2e-16, 5.7e-16]}, "kT = 3 eV": {"value": 4.2e-15, "with_the_methods'_highest_and_lowest_ionisation_energies": [4.1e-15, 4.3e-15]}, "kT = 5 eV": {"value": 2.8e-14, "with_the_methods'_highest_and_lowest_ionisation_energies": [2.8e-14, 2.8e-14]}, "kT = 10 eV": {"value": 1.6e-13, "with_the_methods'_highest_and_lowest_ionisation_energies": [1.6e-13, 1.6e-13]}}, "on_G₀W₀'s_levels": {"G₀W₀_levels_[binding_eV,kinetic_eV,electrons,make-up]": [[8.2, 71.5, 2, "84% Rh 4d"], [9.0, 75.0, 2, "81% Rh 4d"], [9.1, 55.2, 2, "41% C 2p, 30% Rh 4d"], [9.3, 64.3, 2, "74% Rh 4d"], [9.9, 52.8, 2, "45% Rh 4d, 38% C 2p"], [10.5, 53.4, 2, "54% C 2p, 34% O 2p"], [11.3, 37.5, 2, "79% C 2p"], [11.9, 55.9, 2, "48% C 2p, 21% O 2p"], [12.4, 56.9, 2, "41% O 2p, 27% C 2p"], [12.7, 36.9, 2, "46% C 2p, 37% H 1s"], [13.6, 28.2, 2, "52% C 2p, 45% H 1s"], [14.0, 63.4, 2, "52% O 2p, 22% F 2p"], [14.7, 70.6, 4, "45% F 2p, 24% C 2p"], [15.1, 38.3, 4, "62% C 2p, 22% H 1s"], [15.2, 79.0, 2, "67% F 2p"], [15.4, 96.1, 4, "99% F 2p"], [15.8, 35.6, 2, "56% C 2p, 24% H 1s"], [15.9, 67.2, 2, "52% F 2p, 25% C 2p"], [15.9, 84.8, 6, "83% F 2p"], [16.5, 69.8, 4, "61% F 2p"], [16.8, 32.0, 2, "57% C 2p, 24% H 1s"], [17.0, 81.0, 6, "90% F 2p"], [17.3, 57.8, 2, "40% O 2p, 33% C 2p"], [18.3, 53.2, 2, "36% O 2p, 23% C 2p"], [18.5, 63.0, 2, "36% F 2p, 34% C 2p"], [19.6, 36.0, 2, "36% C 2s, 34% H 1s"], [20.0, 33.8, 2, "35% C 2s, 35% H 1s"], [20.4, 76.0, 8, "71% F 2p"], [20.9, 60.2, 2, "43% F 2p, 39% C 2p"], [22.0, 71.1, 2, "47% F 2p, 24% C 2p"], [23.7, 71.1, 2, "36% F 2p, 22% C 2s"], [24.6, 40.5, 4, "62% C 2s, 20% H 1s"], [24.6, 64.9, 2, "30% C 2p, 26% C 2s"], [25.5, 50.4, 2, "48% C 2s, 30% C 2p"], [32.6, 71.9, 4, "56% O 2s"], [38.3, 105.4, 8, "82% F 2s"], [41.0, 89.4, 4, "68% F 2s, 20% C 2s"], [56.7, 65.2, 6, "98% Rh 4p", "DFT's"], [90.0, 43.9, 2, "97% Rh 4s", "DFT's"], [281.1, 435.5, 14, "99% C 1s", "DFT's"], [286.9, 435.9, 4, "100% C 1s", "DFT's"], [524.1, 793.8, 4, "100% O 1s", "DFT's"], [675.1, 1012.8, 12, "100% F 1s", "DFT's"]], "BEB_cross_section_Å²": {"10 eV": 0.494, "12 eV": 1.76, "15 eV": 4.37, "20 eV": 10.5, "30 eV": 21.4, "50 eV": 31.9, "70 eV": 35.3, "100 eV": 35.9, "200 eV": 30.6, "500 eV": 19.1, "1000 eV": 11.9}, "its_peak": {"eV": 90, "Å²": 36.1}, "BEB_rate_coefficient_for_Maxwellian_electrons_m³_per_s": {"kT = 2 eV": 9.2e-16, "kT = 3 eV": 6.6e-15, "kT = 5 eV": 4.1e-14, "kT = 10 eV": 2.2e-13}, "agreement": "Its first level, at 8.18 eV, is 1% above ωB97M-V's vertical ionisation energy without its spin–orbit shift. Its peak is 20% above that on Hartree–Fock's levels, and its rate at kT = 3 eV is 58% above theirs."}, "in_ωB97M-V": {"dipole_moment_D": 2.58, "mean_polarisability_Å³": 23.5}, "atoms_in_ωB97X-D3(BJ)_Å": "Rh 0.000 0.000 0.000; F 2.882 2.043 4.054; C 2.790 1.032 3.175; F 2.713 -0.112 3.871; F 3.923 1.009 2.456; C 1.572 1.165 2.231; O 1.471 0.196 1.437; C 0.757 2.299 2.346; C -0.358 2.520 1.526; C -1.184 3.811 1.738; F -2.457 3.499 2.026; F -1.178 4.548 0.617; F -0.712 4.575 2.735; O -0.812 1.804 0.599; H 1.001 3.040 3.102; C -1.867 -0.411 -0.891; C -1.054 0.256 -1.809; H -2.059 -1.483 -0.991; H -2.608 0.144 -0.306; H -1.152 1.338 -1.946; H -0.594 -0.281 -2.643; C 1.273 -1.391 -0.944; C 0.462 -2.057 -0.024; H 1.084 -1.474 -2.018; H 2.292 -1.099 -0.669; H 0.841 -2.291 0.977; H -0.376 -2.674 -0.361", "run_times": ["ωB97X-D3(BJ) relaxations of a neutral species, with its vibrations, and its single points in four functionals and with spin–orbit coupling, and its ions at that structure, its Hartree–Fock orbitals and its dipole in small fields, in PySCF (27 atoms): 2,521 s on 32 vCPUs (Intel Xeon).", "ωB97X-D3(BJ) single points of a neutral and its cation, with the neutral's Hartree–Fock orbitals and G0W0 levels, in PySCF (27 atoms): 1,157 s on 32 vCPUs (AMD EPYC)."]}